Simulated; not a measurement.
{"formula": "La8GaAl2", "space_group": "C2/m", "property": "electric field gradients and quadrupole couplings", "method": {"name": "r²SCAN", "program": "dft", "known_error": "In our tests on 74 crystals, 83 quadrupole couplings of various elements lay typically 10% from the measured ones, and within 25% four times in five, though small ones can be far off."}, "notes": ["The gradients are for atoms at rest. Vzz is the tensor's principal value of largest size. A coupling is the size of eQVzz/h, for the isotope's tabulated quadrupole moment Q (Stone, IAEA, INDC(NDS)-0833, 2021). A site's number counts its element's sites in the structure's order."], "caution": "Some of these results are doubtful; see the notes after them.", "structure": {"cell": {"a": 18.8, "b": 5.315, "c": 7.452, "beta": 111.97}, "sites": [["La", "4i", 0.0944, 0, 0.4494], ["La", "4i", 0.1563, 0, 0.9352], ["La", "4i", 0.2947, 0, 0.7144], ["La", "4i", 0.4958, 0, 0.2434], ["Ga", "2a", 0, 0, 0], ["Al", "4i", 0.3241, 0, 0.3028]], "relaxed_in": "r²SCAN", "starting_structure": "a calculated one from the Alexandria database"}, "values": {"sites": {"La1": {"Vzz_1e21_V_per_m2": -4.69, "asymmetry": 0.45, "isotope": "139La", "quadrupole_coupling_size_MHz": 23.4, "highest_NQR_line_MHz": 4.9}, "La2": {"Vzz_1e21_V_per_m2": -10.7, "asymmetry": 0.9, "isotope": "139La", "quadrupole_coupling_size_MHz": 53.4, "highest_NQR_line_MHz": 10.5}, "La3": {"Vzz_1e21_V_per_m2": 5.31, "asymmetry": 0.05, "isotope": "139La", "quadrupole_coupling_size_MHz": 26.5, "highest_NQR_line_MHz": 5.67}, "La4": {"Vzz_1e21_V_per_m2": -11.5, "asymmetry": 0.11, "isotope": "139La", "quadrupole_coupling_size_MHz": 57.2, "highest_NQR_line_MHz": 12.2}, "Ga": {"Vzz_1e21_V_per_m2": -4.0, "asymmetry": 0.96, "isotope": "69Ga", "quadrupole_coupling_size_MHz": 16.5, "highest_NQR_line_MHz": 9.44}, "Al": {"Vzz_1e21_V_per_m2": -1.33, "asymmetry": 0.47, "Vzz_axis": "along b", "isotope": "27Al", "quadrupole_coupling_size_MHz": 4.71, "highest_NQR_line_MHz": 1.36}}}, "ground_state": {"method": "r²SCAN", "program": "dft", "energy_above_hull_meV_per_atom": 34, "magnetic_order": "none"}, "notes_on_the_results": {"notes": ["By Löwdin's projections, Al's p orbital along the axis of Vzz holds 0.78 electrons, and the two across it 0.77 each on average. These counts move charge from anions to cations, so they compare only between sites with like neighbours, and to about 0.03 electron. In our tests an imbalance of under 0.2 electron followed the gradient poorly.", "At La1, La2, La3, La4 and Ga, a coarser mesh of k-points may change the gradient by up to a quarter, or by 0.04 × 10²¹ V/m² where it is small.", "Where the asymmetry is near 1, Vzz's sign and axis say little."]}, "run_times": {"this_property": ["r²SCAN single point with electric field gradients, 2 runs (11 atoms): 12 s (315 k-points) and 26 s (560 k-points) on 16 vCPUs (AMD EPYC).", "r²SCAN single point (11 atoms, 315 k-points): 24 s on 16 vCPUs (AMD EPYC).", "Together these used 17 vCPU-minutes."]}}